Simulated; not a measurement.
{"property": "formation energy and charge levels of a defect in a 2D semiconductor or insulator", "host": "monolayer PtSe₂ (1T)", "formula": "PtSe2", "defect": "Sb on a site of Pt", "symbol": "Sb_Pt", "series": ["Atoms on a site of Pt, in monolayer PtSe₂, with what is put in changing", "Monolayers with Sb on the site of a cation, with the host changing"], "method": "Plane-wave PAW DFT in our DFT code, on a free-standing monolayer that repeats only in its plane, with no symmetry and no vibrations. r²SCAN+rVV10 made 44 rough relaxations in a cell of 36 sites at one k-point, from different sites, remade bonds, random moves and net spins, and from the lowest neutral shapes among 120 relaxations in a learned potential. The search had no starts from the learned potential PET-MAD. In 3,051 other cases its starts gave a neutral form over 0.1 eV (4% of a typical gap) below the other first starts' in 1.0%, and such a form of another defect in 2.4%. That test covered only neutral states. r²SCAN+rVV10 relaxed the lowest few at each charge in the main cell of 75 sites at Γ, and HSE06, which has no dispersion here, relaxed the lowest few of those, and each charge's shape at the next. r²SCAN+rVV10 also tried HSE06's lowest. rev-vdW-DF2 relaxed only r²SCAN+rVV10's lowest, or failing that HSE06's. Each of these three functionals has its own lattice, which is held. Forces were brought under 0.025 eV/Å. The charges from −2 to +2 were tried. The screened hybrid is a single point on HSE06's structure. It is r²SCAN with a share of exact exchange that follows the sheet's calculated screening, from 6% at short range to 100% at long range. Spin–orbit coupling is only in the values that name it, which are single points with any moment along the normal. Each listed charge's lowest state in the main cell was tested by our DFT code's search for lower electronic states. A charged cell is corrected to a lone defect by our own form of the dielectric-slab correction (after Komsa and others, Phys. Rev. X 4, 031044), with r²SCAN+rVV10's static polarisabilities and the far atoms' potentials. The large cell has 192 sites.", "lab_check_and_known_error": "This kind missed its lab check for levels, sites and ionisation energies, and passed it for the type of doping. The levels were measured by tunnelling in Mo and W dichalcogenides on substrates, while these sheets are free, and are themselves uncertain by 0.1 to 0.35 eV. With spin–orbit shifts added, HSE06's one-electron levels missed 21 measured depths by 0.30 eV on average (14% of the gap, against a mark of 10%), mostly by being shallower, and ordered 87% of clearly different pairs rightly. Its charge transition levels missed 12 by 0.29 eV (15%), the screened hybrid's by 0.27 (14%), and both ordered only 55% rightly. HSE06 had the measured type of doping in 24 of 26 cases, and the site, shape or spin in 10 of 14, some of them measured on thicker crystals, and two hosts' ionisation energies missed by 3% on average. Before doubtful measurements were set aside those were 25 of 29, 10 of 15 and, for three hosts, 6%. No formation energy was checked against a measurement. In r²SCAN+rVV10, and mostly in Mo and W dichalcogenides, a cell about twice as large moved formation energies and levels by 0.02 eV on average (under 1% of the mean energy or gap), though a shallow carrier's can move by 0.2. In that functional VASP repeated 49 formation energies to 0.02 eV on average (0.7% of their mean size), and 99 levels to under 0.01 eV (0.3% of the gap). In 59 cases from across this kind, a search with three times the starts found an HSE06 state that was over 0.1 eV lower (4% of a typical gap) at 10 of 195 charges, by up to 0.85 eV, though at none in a Mo or W dichalcogenide.", "definitions": "A defect counts as named while its guests stay near their sites and no other atom leaves its own by most of a bond. Other defects of the same atoms, such as swaps, weren't searched in full. Charge transition levels are thermodynamic, between the lowest shapes and spins found at each charge, and include the weakly screened energy of charging a sheet in vacuum. Of the band gaps, only the screened hybrid's and G₀W₀'s have that energy too, so a level just beyond another method's edge (a negative depth) can be inside a free sheet's gap. The screened hybrid's depths can be a few tenths of an eV too large, as its gap is mostly wider than G₀W₀'s and lacks spin–orbit coupling. A substrate or a dielectric would narrow the gap, and make donors and acceptors shallower. A carrier spreads over the cell if its mean weight on the outer half of the atoms is over 60% of that on all. A charge that is only such a carrier isn't counted, and a method that doesn't hold a charge has no value for its levels. A defect that is positive at mid-gap acts as a donor, and one that is negative as an acceptor, while a neutral one may still be a deep trap. There two charges are given where a level lies within 0.1 eV, and a neutral defect's spread carrier counts as given up. The screening length is 2π times the in-plane polarisability. One-electron levels are Kohn–Sham eigenvalues above that method's valence band, aligned by the far atoms with no charge correction. They're among the ten bands on either side of the last filled one, less those that spread over the cell. Without spin or spin–orbit coupling each holds two electrons. HSE06's solid reservoirs have r²SCAN+rVV10's cells, which are scaled to its own minimum unless they hold layers, chains or molecules. In a limit that is rich in one of the host's elements, the monolayer sets the other's, and no further compound is considered. A method in which the monolayer is unstable against its elements has no such limits. Heights count from the bent sheet, and nearest atoms are in Å from the defect's middle, with z along the normal. Moments are Hirshfeld's. A small v is a vacancy.", "notes": ["HSE06 suits metals poorly, so its formation energies that rest on metallic Pt are less sure, though the levels don't rest on that. In HSE06, r²SCAN+rVV10 and rev-vdW-DF2 that metal has a cohesion of about 4.9, 6.1 and 5.9 eV an atom.", "At the charge +2, r²SCAN+rVV10 didn't hold a further hole at the defect.", "At the charge -2, r²SCAN+rVV10 didn't hold a further electron at the defect.", "In HSE06 the charge -1 is stable over less than 0.15 eV, which is within the method's error."], "host_values": {"lattice_constants_Å": {"HSE06": [3.692], "r²SCAN+rVV10": [3.684], "rev-vdW-DF2": [3.719]}, "bonds_in_HSE06_Å": {"Pt–Se": [2.5]}, "band_gap_eV": {"HSE06": 1.98, "screened hybrid": 2.47, "r²SCAN+rVV10": 1.57, "rev-vdW-DF2": 1.3, "r²SCAN+rVV10 with spin–orbit coupling": 1.4, "G₀W₀ from r²SCAN, on HSE06's structure": 2.35}, "valence_band_from_the_vacuum_eV": {"HSE06": -6.13, "screened hybrid": -6.44, "r²SCAN+rVV10": -5.95, "rev-vdW-DF2": -5.86, "r²SCAN+rVV10 with spin–orbit coupling": -5.75}, "static_screening_length_in_r²SCAN+rVV10_Å": 45.9, "formation_energy_eV_per_formula_unit": {"HSE06": -1.55, "r²SCAN+rVV10": -1.06, "rev-vdW-DF2": -0.88}}, "formation_energy_when_neutral_eV": {"caution": "Some of these results are doubtful; see the notes after them.", "from solid Sb (R-3m) and fcc Pt": {"HSE06": 1.22, "r²SCAN+rVV10": 0.79, "rev-vdW-DF2": 0.72, "r²SCAN+rVV10 in the large cell": 0.93}, "on the two limits": "They are lower bounds, since a guest's own compounds with the host's elements may form first, which can raise them by several eV.", "Pt-rich, with Sb from solid Sb (R-3m)": {"HSE06": 1.22, "r²SCAN+rVV10": 0.79, "rev-vdW-DF2": 0.72}, "Se-rich, with Sb from solid Sb (R-3m)": {"HSE06": -0.33, "r²SCAN+rVV10": -0.27, "rev-vdW-DF2": -0.16}, "notes_on_the_results": {"caution": ["The defect overlaps its images, so this value depends on the cell's size. In r²SCAN+rVV10 it moves by +0.18 eV from Γ to the zone's boundary."]}}, "charge_with_the_Fermi_level_at_mid_gap": {"HSE06": "+1 or 0", "screened hybrid": "+1", "r²SCAN+rVV10": "+1 or 0", "rev-vdW-DF2": "+1 or 0"}, "charges_stable_within_the_gap": {"HSE06": [1, 0, -1], "screened hybrid": [1, 0, -1]}, "charge_transition_levels": [{"transition": "(+1/0)", "from_the_vacuum_eV": {"HSE06": -5.05, "screened hybrid": -5.1, "r²SCAN+rVV10": -5.12, "rev-vdW-DF2": -5.25, "r²SCAN+rVV10 with spin–orbit coupling": -5.12, "r²SCAN+rVV10 in the large cell": -5.09}, "above_the_valence_band_eV": {"HSE06": 1.08, "screened hybrid": 1.34, "r²SCAN+rVV10": 0.83, "rev-vdW-DF2": 0.61, "r²SCAN+rVV10 with spin–orbit coupling": 0.64, "r²SCAN+rVV10 in the large cell": 0.86}, "below_the_conduction_band_eV": {"HSE06": 0.9, "screened hybrid": 1.13, "r²SCAN+rVV10": 0.74, "rev-vdW-DF2": 0.7, "r²SCAN+rVV10 with spin–orbit coupling": 0.76, "r²SCAN+rVV10 in the large cell": 0.71}}, {"transition": "(0/-1)", "from_the_vacuum_eV": {"HSE06": -4.2, "screened hybrid": -4.22, "r²SCAN+rVV10": -4.27, "rev-vdW-DF2": -4.42, "r²SCAN+rVV10 with spin–orbit coupling": -4.26, "r²SCAN+rVV10 in the large cell": -4.24}, "above_the_valence_band_eV": {"HSE06": 1.94, "screened hybrid": 2.22, "r²SCAN+rVV10": 1.68, "rev-vdW-DF2": 1.44, "r²SCAN+rVV10 with spin–orbit coupling": 1.49, "r²SCAN+rVV10 in the large cell": 1.71}, "below_the_conduction_band_eV": {"HSE06": 0.04, "screened hybrid": 0.25, "r²SCAN+rVV10": -0.11, "rev-vdW-DF2": -0.14, "r²SCAN+rVV10 with spin–orbit coupling": -0.1, "r²SCAN+rVV10 in the large cell": -0.14}}], "agreement_of_the_methods": "HSE06, r²SCAN+rVV10 and rev-vdW-DF2 agree on the sign of the formation energy from the elements, and span 0.50 eV, or 41% of the largest. HSE06, screened hybrid, r²SCAN+rVV10 and rev-vdW-DF2 agree on its charge at mid-gap, though a level lies close to there. From the vacuum, the 4 functionals' (+1/0) levels span 0.20 eV, or 10% of HSE06's gap. From the vacuum, the 4 functionals' (0/-1) levels span 0.22 eV, or 11% of HSE06's gap.", "states": [{"charge": 1, "method": "HSE06", "net_spin_μB": 0, "structure": "One Sb lies on a site of Pt, with 6 Se at 2.66 Å.", "Bader_charges_e": ["Sb +1.31"], "one_electron_levels_in_the_gap_eV": {"HSE06": ["1.64: empty, 70% on Se, 18% on Pt, 12% on Sb"], "r²SCAN+rVV10 with spin–orbit coupling": ["1.01 (×2): empty"]}, "charge_correction_eV": 0.74, "nearest_atoms": ["Sb 0.00 0.00 0.00", "Se 1.96 -1.13 1.40", "Se 0.00 -2.26 -1.40", "Se 0.00 2.26 1.39", "Se 1.96 1.13 -1.40", "Se -1.96 -1.13 1.40", "Se -1.96 1.13 -1.40", "Pt 1.85 -3.20 0.00", "Pt 3.70 0.00 0.00", "Pt -3.70 0.00 0.00", "Pt -1.85 3.21 0.00", "Pt 1.85 3.21 0.00", "Pt -1.85 -3.20 0.00"]}, {"charge": 0, "method": "HSE06", "net_spin_μB": 1, "structure": "One Sb lies on a site of Pt, with 6 Se at 2.73 Å.", "largest_moments_μB": ["Se 0.12", "Se 0.12", "Se 0.12", "Se 0.12", "Se 0.12", "Se 0.12", "Sb 0.10"], "Bader_charges_e": ["Sb +1.20"], "one_electron_levels_in_the_gap_eV": {"HSE06": ["1.20: up, filled, 72% on Se, 14% on Pt, 13% on Sb", "1.79: down, empty, 71% on Se, 19% on Pt, 10% on Sb"], "r²SCAN+rVV10 with spin–orbit coupling": ["0.96: filled", "1.19: empty"]}, "nearest_atoms": ["Sb 0.00 0.00 0.01", "Se 0.00 -2.31 -1.42", "Se 2.01 1.16 -1.42", "Se -2.01 1.16 -1.42", "Se 2.02 -1.17 1.44", "Se -2.02 -1.17 1.44", "Se 0.00 2.33 1.44", "Pt -1.86 3.22 0.00", "Pt 1.86 -3.22 0.00", "Pt 3.71 0.00 0.00", "Pt 1.86 3.22 0.00", "Pt -1.86 -3.22 0.00", "Pt -3.71 0.00 0.00"]}, {"charge": -1, "method": "HSE06", "net_spin_μB": 0, "structure": "One Sb lies on a site of Pt, with 6 Se at 2.78 (×3) and 2.81 (×3) Å.", "Bader_charges_e": ["Sb +1.15"], "one_electron_levels_in_the_gap_eV": {"HSE06": ["1.38: filled, 73% on Se, 15% on Pt, 12% on Sb"], "r²SCAN+rVV10 with spin–orbit coupling": ["1.11 (×2): filled"]}, "charge_correction_eV": 0.77, "nearest_atoms": ["Sb 0.00 0.00 0.04", "Se 0.01 -2.35 -1.44", "Se 2.04 1.17 -1.44", "Se -2.04 1.18 -1.45", "Se 2.08 -1.20 1.48", "Se -2.08 -1.21 1.49", "Se 0.01 2.40 1.49", "Pt -1.86 3.23 0.01", "Pt -3.72 0.00 0.01", "Pt 1.87 -3.23 0.01", "Pt 3.73 0.00 0.01", "Pt 1.87 3.22 0.01", "Pt -1.86 -3.23 0.01"]}], "run_times": ["r²SCAN+rVV10 single point in our DFT code (36 atoms): 16 s on 4 vCPUs (AMD EPYC).", "r²SCAN+rVV10 rough relaxations of the search, up to eight in turn, in our DFT code, 13 runs (36 atoms): 26 to 907 s each on 4 vCPUs (AMD EPYC 9755).", "relaxations with a learned potential, and not DFT (36 atoms): 7 s on one shared H100.", "r²SCAN+rVV10 single point in our DFT code, 5 runs (75 atoms): 33 to 111 s each on 16 vCPUs (AMD EPYC, AMD EPYC 9755, Intel Xeon 6975P-C).", "r²SCAN+rVV10 relaxation in our DFT code, 5 runs (75 atoms): 80 to 335 s each on 16 vCPUs (AMD EPYC 9755, Intel Xeon 6975P-C).", "HSE06 single point in our DFT code (75 atoms): 15 s on one H200.", "HSE06 relaxation in our DFT code, 7 runs (75 atoms): 12 to 14 s each on one H100.", "HSE06 search for a lower electronic state in our DFT code, 3 runs (75 atoms): 29 to 39 s each on one H100.", "r²SCAN+rVV10 search for a lower electronic state in our DFT code, 3 runs (75 atoms): 301 to 368 s each on 16 vCPUs (AMD EPYC 9755, Intel Xeon 6975P-C).", "screened hybrid single point in our DFT code (75 atoms): 23 s on one H200.", "screened hybrid single point with a search for a lower electronic state in our DFT code, 3 runs (75 atoms): 39 to 75 s each on one H100.", "rev-vdW-DF2 single point in our DFT code (75 atoms): 21 s on 16 vCPUs (AMD EPYC).", "rev-vdW-DF2 relaxation with a search for a lower electronic state in our DFT code, 3 runs (75 atoms): 65 to 174 s each on 16 vCPUs (AMD EPYC 9755).", "r²SCAN+rVV10 spin–orbit single point in our DFT code (75 atoms): 12 s on one H100.", "r²SCAN+rVV10 spin–orbit single point with a search for a lower electronic state in our DFT code, 3 runs (75 atoms): 23 to 28 s each on one H100.", "r²SCAN+rVV10 single point in our DFT code (192 atoms): 16 s on one H200.", "r²SCAN+rVV10 relaxation in our DFT code, 3 runs (192 atoms): 18 to 31 s each on one H100."]}